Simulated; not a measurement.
{"material": "amorphous Sn₄₉Ga₄₀In₁₁ oxide", "nominal_atomic_percent": {"Ga": 14.57, "In": 4.01, "O": 63.57, "Sn": 17.85}, "how_its_cells_were_made": "The learned potential PET-MAD-S 1.6 cooled 6 melts of about 98 atoms (starting temperature 3200 to 3800 K) at 69 to 84 K/ps, with its pressure corrected to DFT's, to 45% of their starting temperature, and then to 300 K in a few ps. VASP, in r²SCAN+rVV10 without spin, then relaxed each glass's atoms and volume at 0 K. Springs kept the hot anions from pairing. So fast a quench leaves more disorder than a real glass has, and the composition may really crystallise or unmix.", "cells": 6, "density": {"method": "The volume that VASP's r²SCAN+rVV10 gave after the learned potential's quench.", "known_error": "It was 4% from the measured density (root mean square) in 45 oxide glasses and dense films.", "g_per_cm3": 6.18}, "thermal_conductivity": {"method": "Calculated by the harmonic theory of Allen and Feldman, in r²SCAN+rVV10 without spin, by our plane-wave PAW DFT code. That relaxed each cell's atoms again at its volume, to 0.003 eV/Å, and found its force constants by perturbation theory, at 500 eV and Γ. They were interpolated to 4×4×4 wavevectors, with the long-ranged forces of the Born charges. A mode's diffusivity sums its couplings to the others by the heat flux, and we gave that sum's delta function a Gaussian's standard deviation of 1.1 to 1.2 meV, which is four spacings of the lower half of the modes. The modes have Bose–Einstein statistics, and the structure is frozen at every temperature. Anharmonicity, the long free paths of sound waves, any electrons' heat and a film's interfaces are left out.", "known_error": "It usually reads low, and it failed its check on films. For about 55 bulk oxide glasses at room temperature, it gave a median 0.8 of the measured value, and 0.65 to 1.1 for eight in ten. About a quarter of those were measured as diffusivities, which we multiplied by our own heat capacities. For 19 oxide and nitride films the median was 0.8 too, but that range was 0.5 to 1.6, and it predicted the changes between one laboratory's films no better than assuming none. In–Zn and In–Ga–Zn oxides read 0.45 to 0.75, and no oxide of Hf or Zr could be checked. Other temperatures are nearly unchecked, and the cold values can be much lower still, as Si₃N₄'s was at 100 K.", "numerical_tests": "In tests on three to fourteen oxide cells each, other k-points, a higher cutoff or HSE06 moved the value at 300 K by under 2%. Twice the atoms moved Al₂O₃'s by 2%, and SiO₂'s by −1 ± 8%. VASP's force constants, with our own sum, agreed within 3% in two cells.", "cautions": ["Some of these results are doubtful; see the notes after them."], "at_300_k_w_per_m_k": 0.832, "its_standard_error_over_the_cells": 0.01, "by_cell_at_300_k_w_per_m_k": {"1": 0.818, "2": 0.866, "3": 0.819, "4": 0.872, "5": 0.829, "6": 0.791}, "thermal_diffusivity_at_300_k_mm2_per_s": 0.332, "by_temperature_w_per_m_k": {"100 K": 0.443, "150 K": 0.598, "200 K": 0.705, "250 K": 0.78, "300 K": 0.832, "400 K": 0.898, "500 K": 0.934, "600 K": 0.955}, "notes_on_the_results": {"cautions": ["In cell 1, the Bragg reflections are near or over our limit for a glass, so there may be some crystalline order."]}}, "minimum_thermal_conductivity": {"method": "Cahill and Pohl's formula, for comparison, with the speeds of sound from Voigt's averages of VASP's r²SCAN+rVV10 elastic constants. For those a learned potential proposed how the ions follow a strain.", "known_error": "For about 75 oxides and nitrides, the value at 300 K was a median 1.0 times the measured one, and 0.7 to 1.6 for eight in ten. Such cells' Young's moduli average about a fifth under the measured ones, so the speeds are probably a tenth low.", "longitudinal_and_transverse_speeds_km_per_s": [5.37, 2.77], "at_300_k_w_per_m_k": 1.0, "at_high_temperature_w_per_m_k": 1.1}, "thermodynamics": {"method": "Our harmonic sums over the same r²SCAN+rVV10 modes of our DFT code, at constant volume.", "known_error": "They weren't checked against measurements. They leave out anharmonicity, expansion, the glass transition and the configurational entropy.", "heat_capacity_j_per_g_k": {"100 K": 0.168, "150 K": 0.252, "200 K": 0.319, "250 K": 0.369, "300 K": 0.406, "400 K": 0.454, "500 K": 0.481, "600 K": 0.497}, "vibrational_entropy_at_300_k_j_per_k_and_mole_of_atoms": 19.5, "zero_point_energy_mev_per_atom": 69.1}, "vibrations": {"method": "Our sums over the same harmonic r²SCAN+rVV10 modes and Allen–Feldman diffusivities of our DFT code, with the cells pooled. A participation ratio is 1 where all atoms share a mode's energy equally.", "known_error": "They weren't checked against measurements. In four cells of various glasses, VASP's wavenumbers agreed within about 5 cm⁻¹ (root mean square). So small a cell describes the lowest band poorly, and overstates a localised mode's participation ratio.", "columns": ["per cent of the modes", "their mean diffusivity in mm²/s", "per cent of the conductivity at 300 K", "their mean participation ratio at Γ", "per cent of the infrared intensity at Γ, by the Born charges of every cell"], "by_wavenumber_per_cm": {"0 to 50": [1.3, 1.04, 5.3, 0.17, 0.2], "50 to 100": [6.8, 0.537, 14.5, 0.27, 0.9], "100 to 150": [10.0, 0.443, 17.2, 0.32, 1.6], "150 to 200": [9.7, 0.406, 14.9, 0.38, 3.2], "200 to 250": [9.4, 0.335, 11.5, 0.41, 5.4], "250 to 300": [8.2, 0.28, 8.0, 0.4, 7.9], "300 to 350": [7.1, 0.236, 5.5, 0.38, 9.9], "350 to 400": [5.5, 0.2, 3.4, 0.29, 8.3], "400 to 450": [5.6, 0.229, 3.7, 0.26, 10.2], "450 to 500": [6.1, 0.259, 4.2, 0.28, 13.6], "500 to 550": [6.0, 0.252, 3.7, 0.27, 11.1], "550 to 600": [5.5, 0.233, 2.8, 0.23, 9.4], "600 to 650": [4.9, 0.219, 2.2, 0.22, 5.4], "650 to 700": [4.5, 0.194, 1.6, 0.19, 5.2], "700 to 750": [4.4, 0.157, 1.1, 0.14, 4.2], "750 to 800": [3.2, 0.105, 0.5, 0.1, 2.1], "800 to 850": [1.6, 0.034, 0.1, 0.04, 1.2], "850 to 900": [0.3, 0.006, 0.0, 0.02, 0.2]}}, "dielectric_response": {"method": "Perturbation theory in r²SCAN+rVV10 by our DFT code, on a shifted 2×2×2 mesh, with the ions' part from the harmonic modes at Γ. One soft mode can dominate that part in a cell, so these are medians over every cell.", "known_error": "These weren't themselves checked against measurements. In 356 oxide cells both constants were a median 2% above those of a method in VASP, whose static constant erred by about 25% against measured oxides. That one was 1.6 to 1.8 times too high for five of nine films with much La or Zr, and only 0.4 to 0.6 of the four highest measured constants, those of Nb₂O₅, SrTa₂O₆, LaLuO₃ and a bismuth borate.", "electronic_dielectric_constant": 4.06, "static_dielectric_constant": 13.8, "mean_born_charges_e": {"Ga": 3.06, "In": 3.35, "O": -2.06, "Sn": 4.05}}, "run_times": ["r²SCAN+rVV10 relaxation, perturbation theory with a field and Allen–Feldman sums in our DFT code, 6 runs (96 to 99 atoms): 488 to 607 s each on 16 vCPUs (AMD EPYC)."]}